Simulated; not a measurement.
{"formula": "CuMoTeO6", "space_group": "P2_12_12", "property": "one free layer's structure and bands, and the energy to peel it off the crystal", "method": {"name": "r²SCAN+rVV10, with HSE06 for the gap that is marked so", "program": "dft", "known_error": "Layers with moments or a Hubbard U are all but untested against measurement, and in our tests of r²SCAN+rVV10 on others its exfoliation energies lay within the wide scatter of measurements for three crystals and 35% under the one measurement for a fourth, the gaps of 11 monolayers were on average a fifth narrower than tunnelling spectra give on a substrate (which itself narrows them), and the ionisation energies of three dichalcogenides were within 0.15 eV of the usual values on a substrate, so that with the narrow gaps their affinities came out 0.4 to 0.6 eV too large, while wide-gap BN's ionisation energy was 1.5 eV too small. Those tests were all without HSE06."}, "notes": ["Here k is in the reciprocal vectors of the layer's cell.", "The layer's other figures leave out spin–orbit coupling.", "The free layer keeps the order of spins that it has within the crystal, and no other was tried.", "The shortest contact between the crystal's layers is O–O.", "The layer was relaxed with about 14 Å of vacuum between its images, keeping its symmetry, and wasn't tested for distortions or unstable vibrations. Its cell is converged to about 0.3% by its stress, with any steps made between relaxations in fixed cells.", "The space group and the ground state are the bulk crystal's, as are the sizes of the errors in the later notes, though their warnings about the method hold for the layer too.", "The remaining notes are on the crystal's structure and ground state.", "r²SCAN binds monovalent Cu in oxides too weakly against divalent Cu and the metal, by about 0.1 eV for each Cu atom in our test against measurement. So it makes Cu₂O unstable against CuO and Cu, though the real one is stable.", "Without a U, the gap in r²SCAN+rVV10 of a compound with moments on an open d shell can be several times too narrow.", "r²SCAN+rVV10 can choose the wrong magnetic order, or give one to a crystal that really has none."], "caution": "Some of these results are doubtful; see the notes after them.", "structure": {"free_layer": {"layer_group_in_its_standard_setting": "p2_12_12", "cell": {"a": 4.858, "b": 5.427, "gamma": 90.0}, "columns": ["element", "x", "y", "height_Å", "moment_within_its_sphere_μB"], "atoms": [["Cu", 0.5, 0.5, -0.275, 0.7], ["Cu", 0.0, 0.0, 0.275, 0.7], ["Mo", 0.0, 0.5, -2.662, 0.0], ["Mo", 0.5, 0.0, 2.662, 0.0], ["Te", 0.5, 0.0, -2.149, 0.0], ["Te", 0.0, 0.5, 2.149, 0.0], ["O", 0.1434, 0.287, -3.699, 0.01], ["O", 0.8566, 0.713, -3.699, 0.01], ["O", 0.2872, 0.6642, -1.775, 0.05], ["O", 0.7128, 0.3358, -1.775, 0.05], ["O", 0.2498, 0.1553, -0.97, 0.07], ["O", 0.7502, 0.8447, -0.97, 0.07], ["O", 0.2502, 0.6553, 0.97, 0.07], ["O", 0.7498, 0.3447, 0.97, 0.07], ["O", 0.2128, 0.1642, 1.775, 0.05], ["O", 0.7872, 0.8358, 1.775, 0.05], ["O", 0.3566, 0.787, 3.699, 0.01], ["O", 0.6434, 0.213, 3.699, 0.01]], "relaxed_in": "r²SCAN+rVV10"}, "bulk_crystal": {"cell": {"a": 4.898, "b": 5.393, "c": 8.705}, "sites": [["Cu", "2a", 0, 0, 0.0295], ["Mo", "2b", 0, 0.5, 0.6969], ["Te", "2b", 0, 0.5, 0.2479], ["O", "4c", 0.1412, 0.2858, 0.5762], ["O", "4c", 0.2147, 0.1632, 0.2017], ["O", "4c", 0.2502, 0.1563, 0.8874]], "relaxed_in": "r²SCAN+rVV10", "starting_structure": "a calculated one from the Open Quantum Materials Database"}}, "values": {"exfoliation_energy_meV_per_Å2": 31.8, "exfoliation_energy_meV_per_atom": 47, "layer_band_gap_eV": 1.04, "layer_gap_is_direct": null, "layer_least_direct_gap_within_one_spin_eV": 1.1, "layer_least_direct_gap_at": "Γ", "layer_band_gap_hse06_eV": 3.64, "layer_band_gap_with_spin_orbit_eV": 1.03, "layer_ionisation_energy_eV": 7.02, "layer_electron_affinity_eV": 5.98, "layer_magnetic_order": "ferromagnetic", "layer_net_moment_μB_per_formula_unit": 1.0, "layer_thickness_between_outermost_nuclei_Å": 7.4, "layer_strain_when_freed_percent": {"least": -0.8, "greatest": 0.6}, "layer_spacing_in_the_crystal_Å": 8.71, "shortest_contact_between_layers_Å": 2.81}, "ground_state": {"method": "r²SCAN+rVV10", "program": "dft", "energy_above_hull_meV_per_atom": 25, "magnetic_order": "ferromagnetic", "kind_of_order_is_decided_in_this_method": false}, "notes_on_the_results": {"notes": ["The layer's gap comes out indirect, with its valence top at Γ and its conduction bottom at a point near k = (0.36, 0.21), but by under 0.1 eV, too little for the method to settle.", "In HSE06, by the DFT code, at the same positions and without spin–orbit coupling, the layer's gap is 3.64 eV. The crystal's gap in HSE06 is 3.51 eV.", "In the DFT code's r²SCAN+rVV10, the layer's gap is 1.03 eV with spin–orbit coupling and 1.04 eV without. The run with the coupling was started with the spins along the layer's normal.", "The remaining notes are on the crystal's structure and ground state.", "The magnetic order is undecided, since the lowest states are too close to rank with confidence."]}, "run_times": {"this_property": ["r²SCAN+rVV10 single point, 8 runs (18 atoms, spin-polarised): from 17 s to 56 s (both of those: 210 k-points) on 16 vCPUs (AMD EPYC), summing to 4.5 min.", "r²SCAN+rVV10 single point (18 atoms, 25 k-points, spin-polarised, cell with vacuum): 42 s on 4 vCPUs (AMD EPYC).", "r²SCAN+rVV10 relaxation in a fixed cell, 4 runs (18 atoms, 42 k-points, spin-polarised, cell with vacuum, 6 steps): 24 to 34 s each on 16 vCPUs (AMD EPYC), summing to 1.9 min.", "r²SCAN+rVV10 single point with band energies, 5 runs (18 atoms, spin-polarised, cell with vacuum): from 21 s (18 k-points, bands at 22 k-points) to 40 s (25 k-points, bands at 64 k-points) on 16 vCPUs (AMD EPYC), summing to 2.3 min.", "HSE06 single point with band energies (18 atoms, 18 k-points, bands at 3 k-points, spin-polarised, cell with vacuum): 59 s on 32 vCPUs (AMD EPYC).", "HSE06 single point with band energies (18 atoms, 32 k-points, bands at 2 k-points, spin-polarised): 87 s on 16 vCPUs (AMD EPYC).", "r²SCAN+rVV10+SOC single point with band energies (18 atoms, 18 k-points, bands at 22 k-points, cell with vacuum): 42 s on 16 vCPUs (AMD EPYC).", "Together these used 3.5 vCPU-hours."]}}